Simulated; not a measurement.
{"formula": "C16H14BaO8", "space_group": "C2/c", "property": "band gap", "method": {"name": "HSE06, without phonons or spin–orbit coupling, but for the values that name the coupling", "program": "dft", "known_error": "In our tests on crystals other than halides to which it gave 4 to 6 eV, HSE06 missed 14 measured band gaps by 0.4 eV on average, nearly always too narrow, and 28 edges of absorption by as much, either way."}, "notes": ["HSE06's band edges were sought on its k-mesh, at points where the ground state's bands lie at or near their edges, and where its own levels pointed to a narrower gap. So a place that symmetry doesn't fix is usually taken from those bands, and is only rough.", "Coordinates of k are in the reciprocal axes of the conventional cell."], "caution": "The crystal's structure or ground state is in some doubt; see the notes after the results.", "structure": {"cell": {"a": 17.111, "b": 11.574, "c": 8.37, "beta": 100.66}, "sites": [["Ba", "4e", 0, 0.0698, 0.25], ["H", "8f", 0.034, 0.3216, 0.0388], ["H", "8f", 0.0759, 0.4734, 0.5835], ["H", "8f", 0.0955, 0.1891, 0.569], ["H", "8f", 0.1352, 0.2354, 0.4264], ["H", "8f", 0.1953, 0.4024, 0.4863], ["H", "8f", 0.2423, 0.1533, 0.7901], ["H", "8f", 0.2291, 0.0351, 0.1622], ["C", "8f", 0.0858, 0.3538, -0.0046], ["C", "8f", 0.0991, 0.1568, 0.8812], ["C", "8f", 0.1091, 0.4686, 0.0192], ["C", "8f", 0.1276, 0.279, 0.9112], ["C", "8f", 0.1756, 0.5094, 0.9628], ["C", "8f", 0.1937, 0.3211, 0.8509], ["C", "8f", 0.2177, 0.4359, 0.8793], ["C", "8f", 0.2434, 0.2469, 0.7678], ["O", "8f", 0.0694, 0.1059, 0.9886], ["O", "8f", 0.0844, 0.2258, 0.4611], ["O", "8f", 0.1052, 0.1109, 0.7466], ["O", "8f", 0.2141, 0.2127, 0.3203]], "relaxed_in": "r²SCAN+rVV10", "starting_structure": "a measured one from the Crystallography Open Database"}, "values": {"band_gap_eV": 4.19, "gap_type": "indirect, but nearly direct", "valence_top_at": "zone-boundary point k = (0, 0, 0.5)", "conduction_bottom_at": "near k = (0.92, 0, 0.17)", "least_direct_gap_eV": 4.21, "least_direct_gap_at": "near k = (0.5, 0, 0.25)", "band_gap_with_spin_orbit_eV": 4.19}, "ground_state": {"method": "r²SCAN+rVV10", "program": "dft", "energy_above_hull_meV_per_atom": 186, "band_gap_eV": 3.2, "magnetic_order": "none"}, "notes_on_the_results": {"notes": ["Spin–orbit coupling doesn't change the gap in r²SCAN on this structure, and so is taken not to change HSE06's.", "The remaining notes are on the crystal's structure and ground state.", "Its volume ends 9% smaller and its cell's a ends 7% shorter than in the measured structure from which it began. The calculation leaves out thermal and zero-point expansion."]}, "run_times": {"this_property": ["HSE06 single point with band energies (78 atoms, 9 k-points, bands at 7 k-points): 45 s on 32 vCPUs (AMD EPYC).", "r²SCAN single point, 2 runs (78 atoms): 9 s (12 k-points) and 20 s (60 k-points) on 16 vCPUs (AMD EPYC).", "r²SCAN single point with band energies, 2 runs (78 atoms, 12 k-points): 22 s (bands at 35 k-points) and 23 s (bands at 24 k-points) on 16 vCPUs (AMD EPYC).", "r²SCAN+SOC single point with band energies (78 atoms, 12 k-points, with a search for the band edges over many further k-points): 35 s on 16 vCPUs (AMD EPYC).", "Together these used 53 vCPU-minutes.", "Of these, the runs added for a study of the band edges with spin–orbit coupling (methods run: r²SCAN, r²SCAN+SOC) used 29 vCPU-minutes.", "A calculation may also rest on runs that weren't added for it."]}}